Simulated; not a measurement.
{"formula": "Ti3Ir", "space_group": "Pm-3n", "property": "a calculation that gave no result", "of": "the elastic constants, and the bulk, shear and Young's moduli, in HSE06", "method": {"name": "small strains in HSE06, starting from the crystal as relaxed in HSE06+D3", "program": "dft", "in_general": "The crystal is relaxed in HSE06, with D3 dispersion if its ground state is in HSE06+D3 or has layers, chains or molecules, and strained slightly along each independent direction, in its magnetic order. Each cell's atoms are relaxed on a coarse k-mesh, and r²SCAN's change of stress on a fine one corrects for that, except in magnetic, correlated or nearly gapless insulators. The moduli are Hill's means at 0 K. The DFT code relaxes the crystal and each strained cell's atoms, and gives the stresses. Our own scripts combine them and fit the constants."}, "notes": ["Its times may leave out other runs that it had begun."], "structure": {"cell": {"a": 4.906}, "sites": [["Ti", "6c", 0.25, 0, 0.5], ["Ir", "2a", 0, 0, 0]], "relaxed_in": "HSE06+D3", "starting_structure": "a measured one from the Crystallography Open Database"}, "notes_on_the_results": {"notes": ["The electrons did not reach self-consistency."]}, "run_times": {"this_calculation": ["r²SCAN+rVV10 relaxation in a fixed cell for the elastic constants, 2 runs (8 atoms, 14×14×14 k-mesh, spin-polarised, 1 step): 23 to 26 s each on 16 vCPUs (AMD EPYC).", "r²SCAN+rVV10 relaxation in a fixed cell for the elastic constants, with its SCF unconverged, 4 runs (8 atoms, 14×14×14 k-mesh, spin-polarised, 1 step): 5.5 to 26 min each on 16 vCPUs, summing to 48 min.", "Together these used 13 vCPU-hours."]}}